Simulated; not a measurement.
{"formula": "Ag2TeO4", "space_group": "C2/c", "property": "relaxed structure and formation energy", "method": {"name": "r²SCAN", "program": "our DFT code", "known_error": "On oxides and halides in our tests, it missed measured formation enthalpies by 0.07 eV per atom and volumes by 1% on average. Its competing phases and elements may have used one too. Put on one zero, their energies agreed within 0.13 meV per atom in nine of ten, but about one magnetic run in fifty ended in another state."}, "notes": ["A learned potential took the relaxation's first steps, and DFT finished it. No distortion of lower symmetry was looked for, except any that an order of spins or orbitals brings, so the crystal may be unstable against one.", "The values with spin–orbit coupling rest on a further run, with no atom moved. All the others leave it out. In our tests on six compounds, our DFT code and VASP differed by 0.01 eV per atom on average in the coupling's effect on the formation energy.", "The hull is built from a list of measured and predicted phases of these elements, in the same method. Most of those were relaxed by a learned potential and then loosely by DFT, which in a few left the potential's cell as it was.", "In our tests the cohesive energies of 22 transition metals missed by 0.4 eV per atom on average, and a compound carries its elements' errors in proportion.", "A label such as Ag1 counts that element's sites, in the structure's order.", "The formation energy is relative to fcc Ag, trigonal Te and O₂ molecules.", "r²SCAN puts Cu's and Ag's filled d levels too high, so such a compound's gap is typically 0.8 to 1.5 eV too narrow, and can close."], "caution": "Some of these results are doubtful; see the notes after them.", "values": {"formation_energy_eV_per_atom": -0.679, "energy_above_hull_meV_per_atom": 0, "cohesive_energy_eV_per_atom": 3.45, "band_gap_eV": 0.27, "gap_is_direct": true, "least_direct_gap_eV": 0.27, "density_g_per_cm3": 7.08, "volume_Å3_per_atom": 13.65, "magnetic_order": "none", "formation_energy_with_spin_orbit_eV_per_atom": -0.667, "band_gap_with_spin_orbit_eV": 0.25, "least_direct_gap_with_spin_orbit_eV": 0.25, "dimensions_of_bonding": 3, "is_polar": false, "nearest_neighbours_Å": {"Te–O": 1.87, "Ag–O": 2.15}, "neighbours": {"Ag1": "6 O (2 at 2.40, 2 at 2.47 and 2 at 2.89 Å) and 1 Ag at 2.98 Å [2 more O at 3.46 Å]", "Ag2": "4 O (2 at 2.15 and 2 at 2.93 Å, the nearest two 177° apart) and 3 Ag (2 at 2.87 and 1 at 2.98 Å) [AgO₄, with angles of 63, 99, 119 and 177°; 2 more O at 3.04 Å]", "Ag3": "4 O at 2.26 to 2.71 Å and 1 Ag at 2.87 Å [AgO₄, with angles of 85 to 157°; 2 more O at 3.04 to 3.07 Å]", "Ag4": "6 O at 2.32 to 2.79 Å", "Te1 and Te2": "6 O at 1.87 to 2.00 Å [TeO₆ octahedron, angles 78 to 98°]", "O1": "2 Te at 1.96 and 1.98 Å (131° apart) and 1 Ag at 2.40 Å", "O2 and O4": "1 Te at 1.87 to 1.89 Å and 3 Ag at 2.26 to 2.53 Å", "O3": "2 Te at 1.97 and 1.98 Å (130° apart) and 2 Ag at 2.47 and 2.93 Å", "O5": "2 Te at 1.98 and 2.00 Å (102° apart) and 2 Ag at 2.71 and 2.79 Å", "O6": "1 Te at 1.88 Å and 4 Ag (1 at 2.15 and 3 at 2.63 to 2.89 Å)"}, "lowest_mixture_of_other_formulas": [{"formula": "Ag2Te2O7", "space_group": "Imma", "share_of_atoms": 0.629, "formation_energy_eV_per_atom": -0.772, "structure_is_from": "the Materials Project"}, {"formula": "Ag6TeO6", "space_group": "R-3", "share_of_atoms": 0.371, "formation_energy_eV_per_atom": -0.48, "structure_is_by_analogy": true}], "energy_above_that_mixture_meV_per_atom": -16}, "structure": {"cell": {"a": 8.994, "b": 9.294, "c": 13.72, "beta": 90.92}, "sites": [["Ag", "4e", 0, 0.0404, 0.25], ["Ag", "4e", 0, 0.7194, 0.25], ["Ag", "8f", 0.1335, 0.3522, 0.5679], ["Ag", "8f", 0.1774, 0.4399, 0.3252], ["Te", "4a", 0, 0, 0], ["Te", "8f", 0.2064, 0.2932, 0.1042], ["O", "8f", 0.0423, 0.1548, 0.0961], ["O", "8f", 0.0842, 0.4396, 0.1504], ["O", "8f", 0.1213, 0.0756, 0.8927], ["O", "8f", 0.1604, 0.1125, 0.5469], ["O", "8f", 0.1645, 0.3454, 0.9665], ["O", "8f", 0.2363, 0.2862, 0.7749]], "relaxed_in": "r²SCAN", "before_relaxation": {"source": "a calculated one from the Materials Project", "space_group": "C2/c", "cell": {"a": 8.983, "b": 9.276, "c": 13.717, "beta": 90.9}, "sites": [["Ag", "4e", 0, 0.0418, 0.25], ["Ag", "4e", 0, 0.7195, 0.25], ["Ag", "8f", 0.1339, 0.3521, 0.5685], ["Ag", "8f", 0.1772, 0.4392, 0.3253], ["Te", "4a", 0, 0, 0], ["Te", "8f", 0.2066, 0.2931, 0.104], ["O", "8f", 0.0426, 0.1548, 0.0959], ["O", "8f", 0.0842, 0.4397, 0.1503], ["O", "8f", 0.1213, 0.0757, 0.8928], ["O", "8f", 0.1605, 0.1127, 0.5468], ["O", "8f", 0.1646, 0.3455, 0.9666], ["O", "8f", 0.2361, 0.2865, 0.7751]]}}, "notes_on_the_results": {"notes": ["With a gap as narrow as this crystal's, r²SCAN can put the wrong valley lowest, as it does in Ge.", "Through its 4 to 6 O, each Ag shares edges with 1 to 2 Ag and 0 to 4 Te, and corners with 3 to 9 Ag (Ag–O–Ag 71 to 162°) and 2 to 5 Te. Through its 6 O, Te1 shares edges with 2 Ag, and corners with 8 Ag and 4 Te (Te–O–Te 130 to 131°). Through its 6 O, Te2 shares edges with 4 Ag and 1 Te, and corners with 6 Ag and 2 Te (Te–O–Te 130 to 131°).", "Learned potentials relaxed some other structures of this formula and put them higher, and DFT didn't calculate them. The nearest is in space group Fddd, and is estimated to lie about 125 meV per atom higher.", "The relaxed crystal is itself among the listed phases, one from the Materials Project, and the Materials Project or the COD lists a sample in its space group.", "No lower state came from starting with parallel or opposed spins.", "The band gap is direct, at Γ.", "Spin–orbit coupling changes the gap by at most a third, and on average narrows the direct gaps by under a third of the least one, so the bands are taken not to be inverted by it. Its band edges weren't searched for again with spin–orbit coupling, so its gap with that may be too wide."]}, "run_times": {"relaxation_and_ground_state": ["The learned potential PET-MAD, first guess at the structure, which DFT may not use (42 atoms): 13 s on 4 vCPUs (AMD EPYC).", "Our DFT code, r²SCAN single point, 7 runs (42 atoms): from 8 s (24 k-points, light settings) to 23 s (96 k-points) on 16 vCPUs (AMD EPYC), summing to 2.0 min.", "Our DFT code, r²SCAN relaxation (42 atoms, 48 k-points, 6 steps): 37 s on 16 vCPUs (AMD EPYC).", "Our DFT code, r²SCAN single point with band energies, 3 runs (42 atoms, 48 k-points): from 21 s (bands at 15 k-points) to 44 s (bands at 81 k-points) on 16 vCPUs (AMD EPYC), summing to 95 s.", "Our DFT code, r²SCAN+SOC single point with band energies (42 atoms, 24 k-points, bands at 12 k-points): 68 s on 16 vCPUs (AMD EPYC).", "Together these used 86 vCPU-minutes."]}}